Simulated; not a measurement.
{"formula": "CaBi2Se4", "space_group": "R-3m", "property": "relaxed structure and formation energy", "method": {"name": "r²SCAN+rVV10", "program": "dft", "known_error": "On layered crystals in our tests, it missed measured formation enthalpies by 0.08 eV per atom and volumes by 1.9% on average. Its competing phases and elements may have used any of our builds. Put on one zero, their energies agreed within 0.13 meV per atom in nine of ten, but about one magnetic run in fifty ended in another state."}, "notes": ["The values with spin–orbit coupling rest on a further run, with no atom moved. All the others leave it out. In our tests on four compounds of Pb, formation energies lay 0.12 eV per atom below measured enthalpies on average without the coupling, and 0.03 below with it.", "The hull is built from a list of measured and predicted phases of these elements, in the same method. Most of those were relaxed by a learned potential and then loosely by DFT, which in a few left the potential's cell as it was.", "Without spin–orbit coupling, which lowers free atoms of Tl, Pb, Bi and Po, the cohesive energy is too high.", "A label such as Se1 counts that element's sites, in the structure's order.", "The formation energy is relative to fcc Ca, rhombohedral Bi and trigonal Se.", "Our list of phases has no other structure of this formula, so none was compared.", "Its two gaps alone don't show whether spin–orbit coupling has inverted the bands.", "Without spin–orbit coupling, the gap in r²SCAN+rVV10 of a compound of Pb, Bi or Po can be far wider than the real one, as it is in PbTe and Bi₂Te₃.", "With spin–orbit coupling a gap in r²SCAN+rVV10 is usually too narrow, unless the bands are inverted, so it needn't be nearer the real one than the gap without."], "values": {"formation_energy_eV_per_atom": -0.962, "energy_above_hull_meV_per_atom": 19, "cohesive_energy_eV_per_atom": 3.55, "band_gap_eV": 1.07, "gap_is_direct": true, "least_direct_gap_eV": 1.07, "density_g_per_cm3": 6.49, "volume_Å3_per_atom": 28.3, "magnetic_order": "none", "formation_energy_with_spin_orbit_eV_per_atom": -0.885, "band_gap_with_spin_orbit_eV": 0.39, "least_direct_gap_with_spin_orbit_eV": 0.39, "dimensions_of_bonding": 2, "is_polar": false, "nearest_neighbours_Å": {"Bi–Se": 2.85, "Ca–Se": 2.94}, "neighbours": {"Ca": "6 Se at 2.94 Å [CaSe₆ octahedron]", "Bi": "6 Se (3 at 2.85 and 3 at 3.10 Å) [BiSe₆ octahedron, angles 84 to 94°]", "Se1": "3 Bi at 2.85 Å", "Se2": "3 Ca at 2.94 Å and 3 Bi at 3.10 Å"}, "lowest_mixture_of_other_formulas": [{"formula": "Bi2Se3", "space_group": "R-3m", "share_of_atoms": 0.714, "formation_energy_eV_per_atom": -0.439, "structure_is_from": "the Materials Project"}, {"formula": "CaSe", "space_group": "Fm-3m", "share_of_atoms": 0.286, "formation_energy_eV_per_atom": -2.337, "structure_is_from": "the Materials Project"}], "energy_above_that_mixture_meV_per_atom": 19}, "structure": {"cell": {"a": 4.159, "c": 39.674}, "sites": [["Ca", "3a", 0, 0, 0], ["Bi", "6c", 0, 0, 0.4257], ["Se", "6c", 0, 0, 0.131], ["Se", "6c", 0, 0, 0.2906]], "relaxed_in": "r²SCAN+rVV10", "before_relaxation": {"source": "a calculated one from the Alexandria database", "space_group": "R-3m", "cell": {"a": 4.203, "c": 41.719}, "sites": [["Ca", "3a", 0, 0, 0], ["Bi", "6c", 0, 0, 0.4218], ["Se", "6c", 0, 0, 0.1255], ["Se", "6c", 0, 0, 0.2923]]}}, "notes_on_the_results": {"notes": ["DFT reaches this structure both by itself and after a learned potential has taken the relaxation's first steps. No distortion of lower symmetry was looked for, except any that an order of spins or orbitals brings, so the crystal may be unstable against one.", "Through its 6 Se, Ca shares edges with 6 Ca and 6 Bi, and corners with 6 Bi. Through its 6 Se, Bi shares edges with 3 Ca and 6 Bi, and corners with 3 Ca.", "The strongest bonds, judged by their lengths, form layers, and the shortest contact between those is Se–Se at 3.71 Å.", "No moments survive from a start with parallel spins.", "The band gap is direct, at Γ."]}, "run_times": {"relaxation_and_ground_state": ["The learned potential PET-MAD, first guess at the structure, which DFT may not use (7 atoms): 16 s on 4 vCPUs (AMD EPYC).", "r²SCAN+rVV10 single point, 3 runs (7 atoms): from 6 s (49 k-points) to 10 s (64 k-points, spin-polarised) on 4 vCPUs (AMD EPYC), summing to 26 s.", "r²SCAN+rVV10 relaxation, 3 runs (7 atoms): from 8 s (49 k-points, 5 steps) to 14 s (64 k-points, 7 steps) on 4 vCPUs (AMD EPYC), summing to 32 s.", "r²SCAN+rVV10 relaxation (7 atoms, 196 k-points, 5 steps): 9 s on 16 vCPUs (AMD EPYC).", "r²SCAN+rVV10 single point with band energies, 2 runs (7 atoms, 64 k-points): 9 s (bands at 3 k-points) and 18 s (bands at 48 k-points) on 4 vCPUs (AMD EPYC).", "r²SCAN+rVV10+SOC single point with band energies (7 atoms, 49 k-points, bands at 7 k-points): 10 s on 4 vCPUs (AMD EPYC).", "r²SCAN+rVV10+SOC single point with band energies (7 atoms, 49 k-points, with a search for the band edges over many further k-points): 6 s on 16 vCPUs (AMD EPYC).", "Together these used 11 vCPU-minutes."]}}